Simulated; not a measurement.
{"formula": "HfZrNi2Pd2In2", "space_group": "P-4m2", "property": "plasma frequency and Fermi velocity", "method": {"name": "r²SCAN", "program": "The DFT code and BoltzTraP2 26.3.1", "known_error": "In our tests on 28 metals, its plasma frequencies missed the measured ones by 13% in the median and were mostly too high, most of all in the magnets Fe and FeSn, at 1.7 and 2.6 times the measured."}, "notes": ["BoltzTraP2 interpolated the bands from 160 irreducible k-points. The sums over the Fermi surface are at 300 K, without spin–orbit coupling. The plasma frequency is Drude's, unscreened. All electrons are taken to have one mean free path λ, which isn't calculated. Correlations that make electrons heavier are left out."], "values": {"plasma_frequency_eV": 4.11, "rms_fermi_velocity_1e5_m_per_s": 4.0, "resistivity_times_mean_free_path_1e-16_ohm_m2": 12.3, "lowest_plasma_frequency_eV": 4.09, "highest_plasma_frequency_eV": 4.16, "resistivity_times_mean_free_path_along_best_axis_1e-16_ohm_m2": 12.3, "resistivity_times_mean_free_path_along_worst_axis_1e-16_ohm_m2": 12.3}, "structure": {"cell": {"a": 4.53, "c": 6.456}, "sites": [["Hf", "1a", 0, 0, 0], ["Zr", "1c", 0.5, 0.5, 0.5], ["Ni", "2g", 0, 0.5, 0.2462], ["Pd", "2g", 0, 0.5, 0.754], ["In", "1b", 0.5, 0.5, 0], ["In", "1d", 0, 0, 0.5]], "relaxed_in": "r²SCAN", "starting_structure": "a calculated one from the Open Quantum Materials Database"}, "ground_state": {"method": "r²SCAN", "program": "dft", "energy_above_hull_meV_per_atom": 54, "magnetic_order": "none"}, "notes_on_the_results": {"notes": ["The plasma frequency is 4.09 eV in the ab plane and 4.16 along c, with a root mean square of 4.11. On their own k-mesh, these sums have 0.67 states per eV and atom at the Fermi level."]}, "run_times": {"this_property": ["r²SCAN single point with band energies, 2 runs (8 atoms, 360 k-points): 23 s (bands at 63 k-points) and 34 s (bands at 160 k-points) on 4 vCPUs (AMD EPYC).", "r²SCAN single point with band energies (8 atoms, 360 k-points, bands at 320 k-points): 22 s on 16 vCPUs (AMD EPYC).", "BoltzTraP2, band interpolation and Boltzmann transport, 2 runs (8 atoms, 6 bands): 6 s (63 irreducible k-points) and 6 s (160 irreducible k-points) on 4 vCPUs (AMD EPYC).", "Together these used 10 vCPU-minutes."]}}